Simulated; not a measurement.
{"material": "amorphous As₄₇Se₅₃", "family": "infrared chalcogenide glasses", "design": {"base": "As", "second": "Se", "second_percent": 53, "third": null, "third_percent": 0, "fourth": null, "fourth_percent": 0}, "nominal_atomic_percent": {"As": 47.0, "Se": 53.0}, "method": "One cell of this glass, which learned potentials quenched from the melt and DFT then relaxed. One cell's values scatter about the glass's. The melts were cooled under a load, which was chosen to bring six trial glasses near their measured densities. So fast a quench leaves more disorder than a real glass has, and the composition may really crystallise or unmix. VASP then calculated the cells in r²SCAN+rVV10 at one k-point, without spin. A cell counts as relaxed if no force is over 0.15 eV/Å. A learned potential proposes how the ions follow a strain or a field, and directions in which it slides are pinned. That can leave one cell's modulus a fifth too high. The moduli are Voigt's averages, an upper bound. Neighbours are counted within 0.4 Å of the sum of their covalent radii but not across four-membered rings, and their means are over the atoms. The mean bond length averages each kind of bond's median. The formation energy is from the elements' crystals and molecules, whose runs had their own cutoff and k-meshes, with no correction. The electrons' responses are plain r²SCAN's. The spectrum is of independent electrons on a finer mesh, with the empty bands raised by HSE06's shift. Tauc's line is fitted where α is 100,000 to 400,000 per cm. The index is at 1550 nm, from that spectrum alone. The index leaves out the defects' absorption, below the Tauc gap or under 0.25 eV in r²SCAN. A nearly gapless cell's index can be a fifth from the others'.", "check_against_measurements": {"summary": "Against measurements on chalcogenide films and glasses, this method's mean error, and its root-mean-square error in a change, were: density 3% low and 4% (32 cases, and 1 with no value); Young's modulus 14% low and 20% (32 cases); index 7% high and 11% (18 cases); dielectric constant κ 4% high and 24% (8 cases, and 2 with no value); Tauc gap 22% low and 29% (27 cases). Over amorphous materials of all sorts, they were 1% high and 2% for 50 bond lengths, and 1% high and 13% for 53 coordination numbers. Between like materials the Tauc gap did no better than predicting no change. There were too few cases to judge dielectric constant κ. No formation energy or thermal conductivity was compared.", "properties": {"density": {"bar": "met", "least_change_taken_as_resolved": "10%"}, "Young's modulus": {"bar": "missed, with an error in a change of 20%, against a bar of 13% and 44% for predicting no change", "least_change_taken_as_resolved": "22%"}, "refractive index": {"bar": "missed, with an error in a change of 11%, against a bar of 3.5% and 22% for predicting no change", "least_change_taken_as_resolved": "13%"}, "mean bond length": {"bar": "missed, with an error in a change of 2.7% among films, against a bar of 2% and 22% for predicting no change", "least_change_taken_as_resolved": "4%"}, "mean coordination number": {"bar": "missed, with an error in a change of 13% (15% among films), against a bar of 10% and 69% for predicting no change", "least_change_taken_as_resolved": "17%"}}, "failed": {"Tauc gap, between like materials": "an error in a change of 29%, against a bar of 9% and 24% for predicting no change"}}, "atoms_in_the_cell": {"As": 46, "Se": 52}, "density_g_per_cm3": 4.522, "youngs_modulus_gpa": 16.436, "mean_coordination": 2.469, "mean_bond_length_angstrom": 2.437, "formation_energy_ev_per_atom": -0.024, "bulk_modulus_gpa": 16.213, "shear_modulus_gpa": 6.174, "failures": [], "structure_from_the_learned_potential": {"cubic_cell_side_angstrom": 14.118, "positions_angstrom": {"As": [[0.776, 7.352, 10.893], [5.308, 13.238, 0.768], [3.695, 8.865, 3.09], [0.413, 4.627, 2.96], [7.203, 6.93, 13.146], [7.607, 6.868, 6.65], [6.026, 3.347, 6.871], [10.202, 8.477, 5.146], [6.576, 1.183, 3.728], [8.431, 11.396, 7.361], [9.288, 9.432, 3.043], [12.968, 5.498, 8.331], [9.824, 6.24, 10.204], [3.224, 8.014, 7.968], [11.021, 12.168, 4.902], [6.639, 10.351, 13.516], [2.865, 9.672, 13.723], [12.283, 1.441, 3.98], [12.362, 3.494, 2.539], [11.167, 10.779, 2.234], [10.699, 2.841, 11.964], [5.97, 6.293, 4.877], [4.196, 13.002, 4.482], [13.976, 8.737, 8.996], [2.249, 0.44, 9.331], [12.108, 12.015, 13.612], [10.453, 13.104, 10.499], [2.773, 11.729, 11.057], [4.296, 7.194, 1.282], [3.646, 1.048, 5.53], [1.27, 11.551, 5.135], [7.458, 3.191, 10.178], [6.304, 6.985, 8.74], [11.037, 6.33, 13.603], [1.204, 1.192, 4.946], [10.365, 4.953, 2.962], [6.285, 3.355, 13.844], [13.453, 1.741, 9.327], [12.827, 3.836, 6.442], [9.999, 13.25, 6.938], [6.878, 13.891, 9.291], [9.415, 3.262, 4.615], [2.888, 4.278, 0.384], [12.691, 2.019, 0.468], [14.02, 8.102, 3.036], [12.469, 9.705, 0.429]], "Se": [[1.831, 9.936, 8.409], [1.394, 2.853, 1.653], [9.96, 1.173, 3.485], [1.025, 9.464, 12.096], [0.187, 6.356, 1.298], [0.985, 2.985, 6.605], [6.676, 7.484, 1.385], [4.271, 1.803, 3.329], [8.23, 11.87, 9.882], [8.62, 1.433, 8.902], [10.337, 1.741, 14.069], [0.53, 3.7, 10.067], [1.898, 7.807, 4.311], [12.348, 4.523, 12.67], [4.812, 9.32, 12.278], [5.293, 9.156, 8.552], [11.497, 6.404, 4.538], [11.567, 2.54, 8.069], [4.105, 5.044, 2.324], [2.89, 6.748, 10.034], [10.994, 7.77, 11.673], [4.12, 2.317, 13.81], [2.208, 12.632, 3.169], [11.658, 12.573, 8.509], [5.566, 5.278, 12.495], [8.163, 7.974, 9.943], [13.043, 0.193, 2.065], [12.395, 1.15, 11.423], [4.07, 13.788, 10.693], [3.428, 11.466, 6.195], [0.264, 13.499, 6.238], [5.83, 10.984, 1.578], [10.892, 6.715, 8.082], [7.207, 1.836, 12.163], [12.018, 10.053, 5.598], [2.099, 2.183, 11.002], [0.417, 10.027, 1.668], [8.893, 5.208, 13.465], [8.114, 4.626, 7.271], [5.222, 8.57, 4.924], [8.747, 11.428, 4.301], [2.518, 12.042, 13.473], [0.79, 12.839, 10.208], [7.21, 0.447, 1.516], [4.453, 5.082, 6.368], [5.263, 2.958, 9.157], [6.538, 12.893, 7.101], [7.282, 3.503, 3.549], [0.156, 7.147, 7.214], [6.462, 12.696, 12.816], [11.596, 11.204, 11.4], [9.926, 11.936, 0.529]]}}, "structure_relaxed_by_dft": {"cubic_cell_side_angstrom": 14.05, "positions_angstrom": {"As": [[0.698, 7.259, 10.891], [5.322, 13.05, 0.908], [3.743, 8.812, 2.959], [14.006, 4.596, 2.512], [7.429, 6.575, 13.128], [7.634, 6.948, 6.516], [6.019, 3.434, 6.918], [10.142, 8.67, 5.499], [6.469, 1.253, 3.711], [8.261, 11.395, 7.325], [9.116, 9.396, 3.352], [12.937, 5.433, 8.174], [9.708, 6.321, 10.278], [3.167, 7.989, 8.008], [10.976, 12.314, 4.916], [6.58, 10.139, 13.514], [2.668, 9.474, 13.767], [12.216, 1.782, 3.564], [11.92, 3.486, 1.754], [10.967, 10.724, 2.353], [10.701, 2.572, 11.659], [5.941, 6.334, 4.806], [4.181, 12.994, 4.626], [13.824, 8.68, 8.973], [2.466, 0.54, 9.451], [11.965, 11.929, 13.705], [10.703, 13.136, 10.428], [2.88, 11.7, 11.199], [4.424, 7.048, 1.233], [3.567, 1.195, 5.504], [1.254, 11.521, 5.327], [7.282, 3.258, 10.226], [6.386, 7.128, 8.668], [11.101, 5.888, 13.645], [1.139, 1.197, 4.829], [10.235, 5.198, 3.205], [6.266, 3.119, 13.841], [13.547, 1.775, 8.871], [12.633, 3.919, 6.167], [9.968, 13.171, 7.052], [6.692, 13.956, 8.989], [9.391, 3.326, 4.682], [2.928, 4.203, 0.438], [12.864, 1.628, 0.161], [14.042, 7.872, 2.868], [12.284, 9.614, 0.565]], "Se": [[1.782, 9.887, 8.519], [1.32, 2.816, 1.558], [9.892, 1.26, 3.461], [0.916, 9.404, 12.054], [0.349, 6.391, 0.927], [0.907, 3.138, 6.32], [6.799, 7.361, 1.353], [4.155, 1.761, 3.22], [7.914, 11.987, 9.742], [8.467, 1.6, 8.851], [10.457, 1.241, 13.617], [0.606, 3.712, 9.843], [1.987, 7.668, 4.166], [12.351, 4.291, 12.29], [4.688, 9.103, 12.39], [5.211, 9.215, 8.594], [11.395, 6.634, 4.739], [11.517, 2.49, 7.813], [4.147, 4.973, 2.388], [2.842, 6.686, 10.074], [10.8, 7.642, 11.992], [4.067, 2.161, 13.804], [2.198, 12.506, 3.322], [11.653, 12.227, 8.447], [5.64, 5.094, 12.499], [8.259, 8.196, 9.791], [12.97, 0.088, 2.011], [12.517, 1.005, 10.978], [4.172, 13.749, 10.948], [3.414, 11.564, 6.406], [0.183, 13.536, 6.258], [5.998, 10.806, 1.701], [10.955, 6.818, 8.254], [7.192, 1.707, 12.065], [12.037, 10.226, 5.575], [2.004, 2.239, 11.089], [0.309, 9.994, 1.779], [8.947, 4.755, 13.633], [8.117, 4.753, 7.297], [5.194, 8.633, 4.867], [8.647, 11.57, 4.303], [2.452, 11.867, 13.615], [0.981, 12.798, 10.167], [7.184, 0.455, 1.523], [4.455, 5.163, 6.368], [5.089, 3.088, 9.17], [6.711, 13.153, 6.67], [7.228, 3.548, 3.608], [0.168, 7.163, 7.136], [6.356, 12.497, 12.842], [11.667, 11.19, 11.435], [9.711, 11.735, 0.547]]}}, "run_times": ["melt and quench on a learned NEP in LAMMPS, and an anneal on PET-MAD-S 1.6, 6 runs (98 to 102 atoms): 699 to 1,343 s each on 4 vCPUs (AMD EPYC, Intel Xeon).", "r²SCAN+rVV10 relaxation in VASP, 6 runs (98 to 102 atoms): 625 to 914 s each on 16 vCPUs (AMD EPYC, Intel Xeon).", "r²SCAN response to a field in VASP, 4 runs (98 to 102 atoms): 1,065 to 1,779 s each on 16 vCPUs (AMD EPYC, Intel Xeon).", "r²SCAN+rVV10 force constants in VASP, 4 runs (98 to 102 atoms): 441 to 704 s each on 16 vCPUs (AMD EPYC).", "r²SCAN+rVV10 elastic constants in VASP, 6 runs (98 to 102 atoms): 592 to 1,325 s each on 16 vCPUs (AMD EPYC, Intel Xeon).", "HSE06 levels in VASP, 4 runs (98 to 102 atoms): 174 to 189 s each on 16 vCPUs (AMD EPYC, Intel Xeon).", "r²SCAN optical spectrum in VASP, 4 runs (98 to 102 atoms): 357 to 457 s each on 16 vCPUs (Intel Xeon)."]}